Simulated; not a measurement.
{"formula": "BiXeF9", "space_group": "P-1", "property": "spin–orbit splittings at the band edges", "method": {"name": "r²SCAN with spin–orbit coupling", "program": "dft", "known_error": "In our tests on 11 semiconductors with no atom heavier than tellurium, r²SCAN's split-off energies were typically 5% under the measured ones (in Carrier and Wei, arXiv:cond-mat/0403409), while its gaps are usually too narrow, and its spin splittings have had only one test against measurement (Sakano et al., arXiv:1205.3005)."}, "notes": ["The bands, and so the gap, were made self-consistent with spin–orbit coupling, with no atom moved.", "The crystal has an inversion, which with time reversal keeps every level twofold, so no band's spins are split.", "Coordinates of k are in the reciprocal axes of the conventional cell.", "The remaining notes are on the crystal's structure and ground state.", "In a crystal of molecules, the gap in r²SCAN+rVV10 was typically 35 to 45% narrower than by G₀W₀ in our tests."], "structure": {"cell": {"a": 5.577, "b": 7.603, "c": 8.413, "alpha": 79.42, "beta": 69.84, "gamma": 85.88}, "sites": [["Bi", "2i", 0.2082, 0.3445, 0.245], ["Xe", "2i", 0.3037, 0.1676, 0.7144], ["F", "2i", 0.0146, 0.7954, 0.1067], ["F", "2i", 0.0687, 0.1159, 0.2337], ["F", "2i", 0.1418, 0.5527, 0.6752], ["F", "2i", 0.1313, 0.2274, 0.5138], ["F", "2i", 0.269, 0.4441, 0], ["F", "2i", 0.3287, 0.5512, 0.3105], ["F", "2i", 0.3634, 0.8804, 0.4467], ["F", "2i", 0.454, 0.1154, 0.8864], ["F", "2i", 0.4556, 0.7782, 0.787]], "relaxed_in": "r²SCAN+rVV10", "starting_structure": "a measured one from the Crystallography Open Database"}, "values": {"r²SCAN_gap_without_the_coupling_eV": 2.68, "r²SCAN_gap_with_the_coupling_eV": 2.74, "valence_top_at": "near k = (0.38, 0.04, −0.29)", "conduction_bottom_at": "zone-boundary point k = (0.5, 0, 0.5)", "valence_spin_splitting_meV": 0, "valence_spin_splitting_coefficient_α_eV_Å": 0, "conduction_spin_splitting_meV": 0, "conduction_spin_splitting_coefficient_α_eV_Å": 0}, "ground_state": {"method": "r²SCAN+rVV10", "program": "dft", "energy_above_hull_meV_per_atom": 41, "magnetic_order": "none"}, "notes_on_the_results": {"notes": ["Without the coupling, neither edge is a threefold level that lies clear of the other bands, so no split-off energy is given.", "The remaining notes are on the crystal's structure and ground state.", "Its volume ends 9% smaller than in the measured structure from which it began. The calculation leaves out thermal and zero-point expansion."]}, "run_times": {"this_property": ["r²SCAN single point (22 atoms, 36 k-points): 25 s on 4 vCPUs (Intel Xeon).", "r²SCAN single point (22 atoms, 128 k-points): 18 s on 16 vCPUs (Intel Xeon).", "r²SCAN single point with band energies, 2 runs (22 atoms, 36 k-points): 7 s (bands at 69 k-points) and 25 s (bands at 149 k-points) on 16 vCPUs.", "r²SCAN+SOC single point with band energies (22 atoms, 36 k-points, with a search for the band edges over many further k-points): 50 s on 16 vCPUs (Intel Xeon).", "Together these used 28 vCPU-minutes."]}}